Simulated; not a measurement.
{"material": "amorphous In₆₀Sn₂₄Si₁₆ oxide", "nominal_atomic_percent": {"In": 22.22, "O": 62.96, "Si": 5.93, "Sn": 8.89}, "how_its_cells_were_made": "The learned potential PET-MAD-S 1.6 cooled 6 melts of about 99 atoms (starting temperature 3400 to 4200 K) at 76 to 250 K/ps, with its pressure corrected to DFT's, to 45% of their starting temperature, and then to 300 K in a few ps. VASP, in r²SCAN+rVV10 without spin, then relaxed each glass's atoms and volume at 0 K. Springs kept the hot anions from pairing. So fast a quench leaves more disorder than a real glass has, and the composition may really crystallise or unmix.", "cell": "Number 4 of 6. One cell's values scatter about the glass's.", "atoms_in_the_cell": {"In": 22, "O": 61, "Si": 6, "Sn": 8}, "structure": {"method": "A learned potential's quench, last relaxed in r²SCAN+rVV10 by our DFT code.", "cubic_cell_side_angstrom": 10.742, "positions_angstrom": {"In": [[3.95, 6.93, 3.77], [6.1, 7.36, 0.86], [6.01, 6.97, 6.24], [4.46, 1.7, 8.26], [2.43, 10.3, 9.97], [8.17, 5.85, 9.89], [10.09, 0.1, 7.64], [1.61, 10.67, 4.93], [0.73, 8.05, 2.41], [9.67, 8.71, 10.1], [4.43, 10.32, 5.63], [9.93, 3.71, 0.94], [1.65, 8.38, 7.4], [8.01, 5.59, 3.17], [0.4, 5.56, 5.1], [7.62, 1.86, 2.75], [10.44, 2.62, 4.3], [4.92, 4.93, 8.64], [0.28, 0.61, 1.73], [7.01, 10.14, 8.55], [1.59, 2.48, 6.99], [5.96, 0.33, 0.8]], "O": [[3.55, 0.06, 3.6], [0.24, 4.42, 2.82], [7.61, 6.23, 5.22], [0.26, 1.11, 5.98], [3.44, 9.23, 8.38], [10.57, 9.06, 6.24], [8.74, 3.72, 9.81], [1.9, 4.01, 8.33], [1.09, 3.67, 5.41], [9.25, 4.45, 4.72], [6.16, 0.26, 4.51], [9.84, 6.86, 9.14], [4.87, 5.46, 5.06], [8.36, 9.01, 4.69], [8.18, 10.64, 6.88], [7.03, 7.45, 2.69], [7.64, 7.95, 10.33], [6.25, 5.36, 10.63], [2.65, 8.54, 3.1], [8.85, 5.51, 1.26], [9.76, 4.56, 7.59], [10.37, 7.32, 4.09], [7.49, 10.51, 2.15], [0.98, 6.49, 6.83], [8.85, 10.45, 9.43], [0.58, 4.7, 10.41], [2.71, 9.09, 5.74], [4.35, 3.63, 6.98], [3.5, 4.87, 10.3], [0.7, 2.17, 0.42], [6.8, 3.9, 2.55], [4.04, 2.94, 4.38], [5.95, 8.56, 7.71], [4.35, 6.55, 1.76], [10.49, 2.1, 8.41], [4.78, 2.05, 1.54], [0.73, 9.72, 8.83], [6.44, 3.34, 5.47], [2.62, 3.78, 1.85], [1.36, 1.52, 3.42], [10.72, 9.38, 1.02], [7.27, 1.99, 0.65], [6.89, 5.51, 7.78], [5.01, 9.45, 1.92], [9.64, 2.09, 2.3], [5.34, 10.74, 9.66], [0.05, 9.79, 3.71], [3.04, 1.02, 6.58], [5.39, 3.08, 9.52], [4.26, 6.72, 7.57], [2.23, 5.72, 3.87], [5.71, 0.64, 7.07], [5.29, 8.36, 4.75], [8.54, 1.74, 4.58], [2.82, 8.79, 0.66], [2.75, 1.59, 9.43], [1.9, 7.08, 9.3], [2.6, 0.28, 1.38], [8.09, 2.75, 7.36], [4.75, 7.54, 9.97], [1.53, 6.3, 1.5]], "Si": [[3.36, 9.69, 2.13], [9.93, 8.81, 4.77], [4.57, 8.08, 8.46], [9.31, 3.17, 8.4], [4.83, 3.85, 5.42], [1.71, 4.98, 2.5]], "Sn": [[7.22, 1.34, 5.94], [3.04, 6.78, 0.19], [3.25, 2.0, 2.82], [0.64, 5.63, 8.61], [6.0, 3.52, 0.67], [7.97, 4.57, 6.3], [6.77, 9.27, 3.54], [2.08, 3.34, 10.29]]}}, "density": {"method": "The volume that VASP's r²SCAN+rVV10 gave after the learned potential's quench.", "known_error": "It was 4% from the measured density (root mean square) in 45 oxide glasses and dense films.", "g_per_cm3": 6.19}, "thermal_conductivity": {"method": "Calculated by the harmonic theory of Allen and Feldman, in r²SCAN+rVV10 without spin, by our plane-wave PAW DFT code. That relaxed the cell's atoms again at its volume, to 0.003 eV/Å, and found its force constants by perturbation theory, at 500 eV and Γ. They were interpolated to 4×4×4 wavevectors, with the long-ranged forces of the Born charges. A mode's diffusivity sums its couplings to the others by the heat flux, and we gave that sum's delta function a Gaussian's standard deviation of 1.2 meV, which is four spacings of the lower half of the modes. The modes have Bose–Einstein statistics, and the structure is frozen at every temperature. Anharmonicity, the long free paths of sound waves, any electrons' heat and a film's interfaces are left out.", "known_error": "It usually reads low, and it failed its check on films. For about 55 bulk oxide glasses at room temperature, it gave a median 0.8 of the measured value, and 0.65 to 1.1 for eight in ten. About a quarter of those were measured as diffusivities, which we multiplied by our own heat capacities. For 19 oxide and nitride films the median was 0.8 too, but that range was 0.5 to 1.6, and it predicted the changes between one laboratory's films no better than assuming none. In–Zn and In–Ga–Zn oxides read 0.45 to 0.75, and no oxide of Hf or Zr could be checked. Other temperatures are nearly unchecked, and the cold values can be much lower still, as Si₃N₄'s was at 100 K.", "at_300_k_w_per_m_k": 0.696, "along_x_y_and_z_at_300_k_w_per_m_k": [0.666, 0.684, 0.739], "by_temperature_w_per_m_k": {"100 K": 0.391, "150 K": 0.514, "200 K": 0.598, "250 K": 0.656, "300 K": 0.696, "400 K": 0.745, "500 K": 0.772, "600 K": 0.788}}, "dielectric_response": {"method": "Perturbation theory in r²SCAN+rVV10 by our DFT code, on a shifted 2×2×2 mesh, with the ions' part from the harmonic modes at Γ. One soft mode can dominate that part in a cell.", "known_error": "These weren't themselves checked against measurements. In 356 oxide cells both constants were a median 2% above those of a method in VASP, whose static constant erred by about 25% against measured oxides. That one was 1.6 to 1.8 times too high for five of nine films with much La or Zr, and only 0.4 to 0.6 of the four highest measured constants, those of Nb₂O₅, SrTa₂O₆, LaLuO₃ and a bismuth borate.", "electronic_dielectric_constant": 4.0, "static_dielectric_constant": 13.1, "mean_born_charges_e": {"In": 3.29, "O": -2.04, "Si": 3.31, "Sn": 4.05}}, "notes_on_the_results": {"remarks": ["1 of the 6 melts showed Bragg peaks at first, and ended amorphous only when cooled again, faster."]}, "run_times": ["r²SCAN+rVV10 relaxation, perturbation theory with a field and Allen–Feldman sums in our DFT code (97 atoms): 553 s on 16 vCPUs (AMD EPYC)."]}